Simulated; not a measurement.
{"formula": "CuPtSnS4", "space_group": "Imma", "property": "Bader charges", "method": {"name": "r²SCAN, with Bader's analysis of the density", "program": "our DFT code", "known_error": "In our tests on over 100 crystals, our DFT code's and VASP's mean charges of an element differed by 0.01 e in the median, and by about 0.3 e at most, in perchlorates, where our DFT code's match a calculation with all the electrons."}, "notes": ["Sites are numbered by element in the order of the structure's list, and are given only where an element's atoms differ by 0.05 e or more.", "A Bader charge is not an oxidation state: in a salt it's usually smaller, and in an alloy it also counts how the atoms share the space.", "Our own script averages the atoms' charges, and gives any maximum of the density on a bond between two like atoms of a non-metal or metalloid to those atoms.", "Electrons between the atoms, as in an electride, count as an atom's unless the density has a maximum there.", "The values leave out spin–orbit coupling."], "values": {"mean_charges_e": {"Cu": 0.57, "Pt": 0.45, "Sn": 1.64, "S": -0.67}, "charges_of_unlike_sites_e": {"S1": -0.74, "S2": -0.59}, "mean_basin_volumes_Å3": {"Cu": 14.7, "Pt": 16.6, "Sn": 14.6, "S": 22.1}}, "structure": {"cell": {"a": 7.292, "b": 7.324, "c": 10.054}, "sites": [["Cu", "4e", 0, 0.25, 0.6174], ["Pt", "4a", 0, 0, 0], ["Sn", "4c", 0.25, 0.25, 0.25], ["S", "8h", 0, 0.0012, 0.2397], ["S", "8i", 0.2288, 0.25, 0.9983]], "relaxed_in": "r²SCAN", "starting_structure": "a calculated one from the Alexandria database"}, "ground_state": {"method": "r²SCAN", "program": "our DFT code", "energy_above_hull_meV_per_atom": 64, "magnetic_order": "none"}, "run_times": {"this_property": ["Our DFT code, r²SCAN single point with Bader charges (14 atoms, 7×7×7 k-mesh): 12 s on 16 vCPUs (AMD EPYC)."]}}